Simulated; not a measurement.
{"formula": "InGaO3", "space_group": "R-3", "property": "core-level binding energy in X-ray photoemission", "of": {"line": "In 3d5/2"}, "method": {"name": "HSE06 without the valence electrons' spin–orbit coupling, with a core electron taken out of one atom in a supercell of 80 atoms, and the valence electrons relaxed (ΔSCF)", "program": "dft", "known_error": "In our tests without moments, this calculation in HSE06 put 15 measured lines of elements past Ti too low by 0.4 to 2.8 eV, so only differences between one element's crystals should be set against measurements."}, "notes": ["The hole leaves the supercell charged. The DFT code adds 0.50 eV for its periodic images, with the electrons' permittivity of 4.2 to 4.3 that it gives in r²SCAN.", "Counted from the valence band's top, an energy tells as much of that top as of the atom's charge, and a spectrum that is counted from the Fermi level would lie higher.", "The energies are the calculation's own, with no measured line to set their scale. In the supercell, the DFT code's search for a lower state of the electrons was off. Satellites, vibrations and surfaces are left out.", "The remaining notes are on the crystal's structure and ground state.", "The gap of an oxide of Zn, Cd, In or tetravalent Sn in r²SCAN is often half the real one."], "structure": {"cell": {"a": 5.226, "c": 14.113}, "sites": [["In", "6c", 0, 0, 0.1382], ["Ga", "6c", 0, 0, 0.3504], ["O", "18f", 0.0223, 0.3797, 0.9216]], "relaxed_in": "r²SCAN", "starting_structure": "a calculated one from the Alexandria database"}, "values": {"binding_energy_from_the_valence_band_top_eV": 439.22, "counted_from": "the valence band's top"}, "ground_state": {"method": "r²SCAN", "program": "dft", "energy_above_hull_meV_per_atom": 44, "magnetic_order": "none"}, "notes_on_the_results": {"notes": ["The same calculation in plain r²SCAN gives 442.28 eV. Part of that difference is the core's own, and alike in all of the element's crystals.", "The remaining notes are on the crystal's structure and ground state.", "The crystal lies 44 meV per atom above another structure of this formula, a measured one (COD 4031807) in space group P6_3/mmc."]}, "run_times": {"this_property": ["HSE06 single point (10 atoms, 72 k-points): 11 s on 16 vCPUs (AMD EPYC).", "r²SCAN DFPT permittivity and Born charges with their ground state (10 atoms, 196 k-points, further k-points of its own for the field's response): 18 s on 16 vCPUs (AMD EPYC).", "pydefect, image-charge correction: 3 s on 4 vCPUs (AMD EPYC).", "HSE06 ΔSCF core-level binding energy from a ground state and a spin-polarised core-hole run (80 atoms, 9 k-points): 38 min on 16 vCPUs (AMD EPYC).", "r²SCAN single point (10 atoms, 72 k-points): 7 s on 4 vCPUs (AMD EPYC).", "r²SCAN ΔSCF core-level binding energy from a ground state and a spin-polarised core-hole run (80 atoms, 9 k-points): 85 s on 16 vCPUs (AMD EPYC).", "Together these used 11 vCPU-hours."]}}